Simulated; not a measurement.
{"formula": "CuSnAsS4", "space_group": "Imma", "property": "band gap under pressure", "method": {"name": "r²SCAN, from cells of slightly less and more volume with the shape and atoms relaxed, at 0 K", "program": "dft", "known_error": "In our tests of r²SCAN on nine mostly stiff crystals without moments, the gap's dE/d ln V was on average 1.0 eV from the measured one and its dE/dP 7 meV per GPa, though a soft crystal's error per GPa can be many times that."}, "notes": ["The slopes leave out spin–orbit coupling, which can change them.", "The remaining notes are on the crystal's structure and ground state.", "r²SCAN puts Cu's and Ag's filled d levels too high, so such a compound's gap is typically 0.6 to 1.1 eV too narrow, and can close."], "caution": "Some of these results are doubtful; see the notes after them.", "structure": {"cell": {"a": 7.319, "b": 7.501, "c": 10.314}, "sites": [["Cu", "4e", 0, 0.25, 0.634], ["Sn", "4a", 0, 0, 0], ["As", "4c", 0.25, 0.25, 0.25], ["S", "8h", 0, 0.0071, 0.2481], ["S", "8i", 0.2452, 0.25, 0.9989]], "relaxed_in": "r²SCAN", "starting_structure": "a calculated one from the Alexandria database"}, "values": {"gap_slope_with_pressure_meV_per_GPa": 4.3, "gap_slope_with_log_volume_eV": -0.34, "least_direct_gap_slope_with_log_volume_eV": -2.45, "hydrostatic_bulk_modulus_GPa": 78.3}, "ground_state": {"method": "r²SCAN", "program": "dft", "energy_above_hull_meV_per_atom": 60, "band_gap_eV": 0.29, "band_gap_with_spin_orbit_eV": 0.3, "magnetic_order": "none"}, "notes_on_the_results": {"notes": ["With 1% less and more volume (steps of 0.01 in ln V), and the shape and atoms relaxed, the pressure changes by +0.80 and −0.76 GPa, which is a bulk modulus of 78.3 GPa. Each 1% of volume changes a by 0.36%, b by 0.26% and c by 0.38%.", "The r²SCAN gap changes by +4 meV when squeezed and by −3 meV when stretched, so dE/d ln V is −0.34 eV and dE/dP is 4.3 meV per GPa.", "The least direct gap changes by +25 meV when squeezed and by −24 meV when stretched, so its dE/d ln V is −2.45 eV and its dE/dP is 31.3 meV per GPa.", "A slope of under 1 eV in the volume is within the method's error, so even its sign is unsure."]}, "run_times": {"this_property": ["r²SCAN relaxation in a fixed cell, 6 runs (14 atoms, 5×5×5 k-mesh): from 11 s (2 steps) to 15 s (4 steps) on 16 vCPUs (AMD EPYC), summing to 77 s.", "r²SCAN single point with band energies, 3 runs (14 atoms, 72 k-points, bands at 95 k-points): 11 to 13 s each on 16 vCPUs (AMD EPYC), summing to 36 s.", "Together these used 30 vCPU-minutes."]}}